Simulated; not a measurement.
{"formula": "ScMo2O7F", "space_group": "P2/c", "property": "large polarons", "method": {"name": "r²SCAN, by Fröhlich's model and Feynman's solution of it, from the band masses, the Born charges and the vibrations at Γ", "program": "dft", "known_error": "In our tests on six simple semiconductors and halides, the electrons' coupling lay within 20% of the value that follows from measurements in five (listed by Devreese, arXiv:cond-mat/0004497) and was half of it in CuCl (whose measured phonon we took from memory), and holes, edges of d or f bands and compounds of Pb, Bi or Po weren't tested."}, "notes": ["Masses are in electron masses, at the polar phonons' energy from each band edge, and α is the Fröhlich coupling. The model leaves out short-range forces, which can trap a carrier whatever its α.", "Here k is in the reciprocal vectors of the cell that is given.", "The remaining notes are on the crystal's structure and ground state.", "The gap in r²SCAN is typically 20 to 30% too narrow, by our tests."], "structure": {"cell": {"a": 4.054, "b": 6.325, "c": 11.219, "beta": 90.32}, "sites": [["Sc", "2e", 0, 0.2154, 0.25], ["Mo", "4g", 0.0908, 0.3185, 0.5927], ["O", "2e", 0, 0.5608, 0.25], ["O", "4g", 0.0018, 0.3458, 0.069], ["O", "4g", 0.0153, 0.0574, 0.6325], ["O", "4g", 0.4875, 0.3334, 0.9046], ["F", "2f", 0.5, 0.2138, 0.25]], "relaxed_in": "r²SCAN", "starting_structure": "a guess, made by putting other elements into another crystal's structure, and relaxing or resizing it with learned potentials"}, "values": {"electron_frohlich_coupling": 3.13, "electron_polaron_binding_meV": 245, "electron_polaron_mass_m_e": 4.1, "hole_frohlich_coupling": 4.11, "hole_polaron_binding_meV": 330, "hole_polaron_mass_m_e": null, "mean_longitudinal_polar_phonon_meV": 76}, "ground_state": {"method": "r²SCAN", "program": "dft", "energy_above_hull_meV_per_atom": 0, "magnetic_order": "none"}, "notes_on_the_results": {"notes": ["ε∞ is 4.30 and ε₀ is 15.4, and 1/ε∞ − 1/ε₀, as a mean over directions, is 0.162. The longitudinal polar modes that screen most lie between 40 and 123 meV. One mean stands for them only roughly.", "Electrons, at Γ: the conductivity mass is 1.5, and α uses ⟨√m⟩² = 1.9. Summed over the polar modes, α is 3.13, and with a mean phonon of 75 meV the length √(ħ/2mω) is 5.1 Å. The polaron is bound by 245 meV, and its mass is 4.1. With the band's anisotropy, the coupling adds to the polaron's mass, to first order, as α = 4.36 would in a round band. By direction and band, the masses run from about 0.74 to 46 or more, so one mass stands for them only roughly. So heavy a carrier, with so short a length, may really be a small polaron, which this model doesn't describe. Many carriers would lie further from the edge than the band was followed, so the conductivity mass and the polaron's mass are rough. The band is no ellipsoid, and by a rough estimate its warping could change the polaron's mass by a tenth to a fifth.", "Holes, at the zone-boundary point k = (0.5, 0, 0): the conductivity mass is 2.3, and α uses ⟨√m⟩² = 3.3. Summed over the polar modes, α is 4.11, and with a mean phonon of 76 meV the length √(ħ/2mω) is 3.9 Å. The polaron is bound by 330 meV, and its mass is 11. With the band's anisotropy, the coupling adds to the polaron's mass, to first order, as α = 6.19 would in a round band. By direction and band, the masses run from about 0.89 to 83 or more, so one mass stands for them only roughly. The polaron's mass counts as no value, since at so strong a coupling it rises steeply with any error in α, and the carrier may trap itself. Many carriers would lie further from the edge than the band was followed, so the conductivity mass and the polaron's mass are rough.", "Each band within 0.12 eV of an edge is calculated out to 0.4 Å⁻¹ from it, and interpolated smoothly between the calculated directions. The conductivity mass is from the carriers' mean squared speed in those bands, by Boltzmann's weights. Their kT is set to two fifths of the phonons' energy, so that a parabolic band's current would be carried at that energy.", "For the coupling and the range of masses, a band is taken as a parabola in each direction, which understates α and the polaron's mass where it flattens further out. Where it doesn't reach the phonons' energy, the parabola is fitted where it comes nearest to that, and is rough. In the coupling, a split-off band counts by its Boltzmann factor at 300 K, or is left out if it's over 0.04 eV away and flat in some direction. A polaron's mass is the conductivity mass times the factor that Feynman's whole solution gives for the ellipsoid that best fits its band."]}, "run_times": {"this_property": ["r²SCAN DFPT Γ-point phonons, permittivity and Born charges with their ground state (22 atoms, 30 k-points, further k-points of its own for the field's response): 48 s on 16 vCPUs (AMD EPYC).", "r²SCAN single point with band energies, 2 runs (22 atoms, 30 k-points, bands at 105 k-points): 14 to 17 s each on 16 vCPUs (AMD EPYC).", "r²SCAN single point with band energies (22 atoms, 30 k-points, bands at 169 k-points): 50 s on 4 vCPUs (Intel Xeon).", "Together these used 24 vCPU-minutes."]}}